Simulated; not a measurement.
{"property": "how strain changes a hop's barrier", "host": "wurtzite GaN", "formula": "GaN", "defect": "an interstitial Be", "symbol": "Be_i", "method": "Plane-wave PAW DFT, in a supercell of 156 sites with one k-point away from Γ, Gaussian smearing of 0.01 eV and no symmetry, at 0 K and without vibrations, dispersion or spin–orbit coupling. The starts are the lowest form and the highest saddle of the lowest path for long-range travel that a search with elastic bands had found in r²SCAN, without strain and with an older build. r²SCAN relaxed the atoms to 0.005 eV/Å without strain, and to 0.01 at each strain of the series. The saddle, to twice those forces, came from a minimum-mode search that tested its curvature and order once but not its ends, and was mostly followed by relaxations across that mode and our own Newton steps along it. HSE06 and PBEsol each moved the atoms again, without strain. Each method has its own lattice and elastic constants, and its cutoff's middle is 570 eV in r²SCAN, 510 eV in HSE06 and 510 eV in PBEsol. Each relaxed cell was searched for lower electronic states. A strained one starts from the unstrained structure and magnetic order, so another form may come lower under strain. Dipoles come from the stress less the perfect supercell's, averaged over the defect's own symmetry. Charged formation energies have Kumagai and Oba's correction, with r²SCAN's static permittivity and its slope in the strain. Their dipoles take the band edge's own slope, in place of the program's estimated offset. A barrier is a plain difference of energies.", "known_error": "This kind missed its check against measurements. The main methods missed five measured migration volumes, all small, by 93% of their mean size on average. Only one was in a host with a gap, germanium, where r²SCAN has the right sign but over twice the size. No saddle's anisotropy was checked. A migration volume can depend on the supercell's size, mostly in oxides and Ge. In r²SCAN a larger supercell changed 13 of 77 migration volumes by over 10% and 0.5 Å³, with a median of 19% among those. Ten of them were among the 32 in oxides, and two among the five in Ge.", "definitions": "Strain and stress are positive in tension. The conventional cell's a lies along x and its b in the plane of x and y, and tensors are listed as xx, yy, zz, yz, xz and xy. The elastic dipole is minus the formation energy's slope in the strain, with the atoms' chemical potentials fixed. The relaxation volume is that energy's slope in the pressure, where 1 Å³ is 6.24 meV/GPa. It's the crystal's change of volume at a fixed number of sites. An atom's listed neighbours are only its nearest, and may leave out bonds that are over about a tenth longer. A charged defect's values depend on where its electrons go, and have the Fermi level tied to the valence band's top unless they name the conduction band. Where a strain splits either edge, dipoles and slopes take its mean. The barrier is the saddle's energy over the lowest form's, which needn't lie beside it, and leaves out the defect's formation. The migration dipole is the saddle's less the mean over the lowest form's orientations, and a positive migration volume means that pressure raises the barrier. Under biaxial strain the crystal is a film on the named plane with a free face, and under uniaxial stress a bar along the named direction with free sides, both by linear elasticity. Slopes are for the printed orientation under each equivalent plane or direction. The series takes at each sign the one that lowers the energy most, as if the defect could turn, and does so for the form and the saddle separately, so it gives the easiest copy of this hop, which needn't be enough for long-range travel. The barrier's slopes hold only while a strain splits the lowest form's orientations by less than kT.", "notes": ["Another saddle on the path lay within 0.15 eV of this one, and could become the highest under strain.", "This charge needn't be the stable one at a given Fermi level.", "Without strain, one such path runs only within one plane, or any equivalent one, and the search found none as low that spreads further."], "host_crystal": {"space_group": "P6_3mc", "a_b_c_Å": {"r²SCAN": [3.184, 3.184, 5.184], "HSE06": [3.185, 3.185, 5.178], "PBEsol": [3.183, 3.183, 5.185]}, "volume_per_atom_Å3": {"r²SCAN": 11.38, "HSE06": 11.37, "PBEsol": 11.37}, "bulk_modulus_GPa": {"r²SCAN": 196, "HSE06": 199, "PBEsol": 189}, "elastic_constants_in_r²SCAN_GPa": {"C11": 362, "C12": 133, "C13": 94, "C33": 400, "C44": 98, "C66": 115}, "band_gap_eV": {"r²SCAN": 2.37, "HSE06": 3.22, "PBEsol": 1.89}, "gap_under_pressure_meV_per_GPa": {"r²SCAN": 35.7, "HSE06": 38.6, "PBEsol": 34.9}}, "lowest_form": {"charge": 2, "net_spin_μB": 0, "structure_in_r²SCAN": {"point_group_within_0.1_Å": "3m", "in_words": "One Be lies between the sites, with 3 N at 1.68 Å and 3 Ga at 2.26 to 2.27 Å.", "nearest_atoms_Å": ["Be 0.00 0.00 0.00", "N -1.44 -0.83 0.22", "N 1.44 -0.83 0.22", "N 0.00 1.66 0.22", "Ga 0.00 -2.03 1.00", "Ga -1.76 1.02 1.00", "Ga 1.76 1.02 1.00"]}, "Bader_charges_and_volumes_in_r²SCAN": "Be +1.71 e and 1.6 Å³; the perfect host's Ga +1.67 e and 9.2 Å³; the perfect host's N -1.67 e and 13.6 Å³", "elastic_dipole_eV": {"r²SCAN": [9.3, 9.3, 9.2, 0.0, 0.0, 0.0], "HSE06": [8.4, 8.4, 8.9, 0.0, 0.0, 0.0], "PBEsol": [9.1, 9.1, 8.7, 0.0, 0.0, 0.0]}, "relaxation_volume_Å3": {"r²SCAN": 7.6, "HSE06": 6.9, "PBEsol": 7.6}, "relaxation_volume_with_the_Fermi_level_at_the_conduction_band_Å3": {"r²SCAN": 19.0, "HSE06": 19.3, "PBEsol": 18.8}}, "saddle": {"charge": 2, "net_spin_μB": 0, "structure_in_r²SCAN": {"point_group_within_0.1_Å": "m", "in_words": "One Be lies between the sites, with 1 N at 1.62 Å, 2 N at 1.83 to 1.84 Å, 1 Ga at 1.99 Å and 3 Ga at 2.29 to 2.35 Å. The host's other largest moves are Ga by 0.44 Å.", "nearest_atoms_Å": ["Be 0.00 0.00 0.00", "N 0.06 -0.03 -1.62", "N -1.38 -0.87 0.85", "N 0.07 1.63 0.85", "Ga 0.11 -0.05 1.99", "Ga -1.66 -1.04 -1.18", "Ga 0.07 1.96 -1.18", "Ga 1.77 -1.02 -1.15"]}, "Bader_charges_and_volumes_in_r²SCAN": "Be +1.71 e and 1.5 Å³", "elastic_dipole_eV": {"r²SCAN": [8.2, 8.1, 9.6, -0.3, 0.6, -0.1], "HSE06": [7.1, 7.0, 9.3, -0.3, 0.6, -0.1], "PBEsol": [8.2, 8.1, 9.1, -0.4, 0.8, -0.1]}, "relaxation_volume_Å3": {"r²SCAN": 7.1, "HSE06": 6.3, "PBEsol": 7.2}, "relaxation_volume_with_the_Fermi_level_at_the_conduction_band_Å3": {"r²SCAN": 18.5, "HSE06": 18.7, "PBEsol": 18.4}}, "hop": {"largest_moves_between_its_ends": "Be by (1.3, 0.0, 0.0) Å", "barrier_eV": {"r²SCAN": 0.82, "HSE06": 0.82, "PBEsol": 0.76}, "migration_dipole_eV": {"r²SCAN": [-1.1, -1.2, 0.3, -0.3, 0.6, -0.1], "HSE06": [-1.3, -1.4, 0.3, -0.3, 0.6, -0.1], "PBEsol": [-0.9, -1.0, 0.4, -0.4, 0.8, -0.1]}, "migration_volume_Å3": {"r²SCAN": -0.5, "HSE06": -0.6, "PBEsol": -0.4}, "slopes_of_the_barrier": {"meV_per_%_of_biaxial_strain": {"(0 0 1)": {"r²SCAN": 24, "HSE06": 28, "PBEsol": 20}}, "meV_per_%_of_strain_under_uniaxial_stress": {"[1 0 0], [0 1 0]": {"r²SCAN": 8, "HSE06": 9, "PBEsol": 6}, "[1 1 0]": {"r²SCAN": 9, "HSE06": 11, "PBEsol": 8}}}, "classical_rates_with_an_assumed_prefactor_of_1e13_per_s": {"at_400_°C": {"log10_of_hops_per_s": {"r²SCAN": 6.9, "HSE06": 6.8, "PBEsol": 7.3}, "factor_at_1_GPa_of_pressure": {"r²SCAN": 1.1, "HSE06": 1.1, "PBEsol": 1.0}, "range_of_the_methods_in_decades": 0.5}, "at_1000_°C": {"log10_of_hops_per_s": {"r²SCAN": 9.8, "HSE06": 9.7, "PBEsol": 10.0}, "factor_at_1_GPa_of_pressure": {"r²SCAN": 1.0, "HSE06": 1.0, "PBEsol": 1.0}, "range_of_the_methods_in_decades": 0.3}}}, "agreement_of_the_methods": "Each of the defect's volumes and slopes has 3 methods. Of the 8 that aren't close to zero, they agree on every sign, and their range is a median 18% of the largest size.", "series_in_r²SCAN": {"hydrostatic_pressure": {"volume_change_%": [-1.5, 0.0, 1.5], "pressure_GPa": [3.05, 0.0, -2.84], "lowest_form": {"mean_distance_from_Be_to_its_3_nearest_N_Å": [1.672, 1.677, 1.682]}, "saddle": {"mean_distance_from_Be_to_its_1_nearest_N_Å": [1.616, 1.619, 1.623]}, "barrier_eV": [0.808, 0.817, 0.827]}, "biaxial_strain_on_(0 0 1)": {"strain_%": [-2.0, -1.0, 0.0, 1.0, 2.0], "stress_GPa": [-9.67, -4.67, 0.0, 4.32, 8.31], "volume_change_per_unit_strain": 1.53, "lowest_form": {"mean_distance_from_Be_to_its_3_nearest_N_Å": [1.659, 1.668, 1.677, 1.686, 1.694]}, "saddle": {"mean_distance_from_Be_to_its_1_nearest_N_Å": [1.639, 1.63, 1.619, 1.607, 1.593]}, "barrier_eV": [0.791, 0.798, 0.817, 0.844, 0.87]}, "uniaxial_stress_along_[1 0 0]_unless_another_is_named": {"strain_%": [-1.0, 0.0, 1.0], "stress_GPa": [-3.1, 0.0, 2.98], "volume_change_per_unit_strain": 0.52, "lowest_form": {"mean_distance_from_Be_to_its_3_nearest_N_Å": [1.675, 1.677, 1.68]}, "saddle": {"direction": ["[1 1 0]", null, "[1 0 0]"], "mean_distance_from_Be_to_its_1_nearest_N_Å": [1.624, 1.619, 1.615]}, "barrier_eV": [0.808, 0.817, 0.824]}}, "run_times": ["r²SCAN relaxation and search for lower states of the perfect supercell, in the DFT code (156 atoms): 181 s on 8 vCPUs (AMD EPYC).", "r²SCAN relaxation and search for lower states, in the DFT code (157 atoms): 132 s on 8 vCPUs (AMD EPYC).", "r²SCAN relaxations and searches for lower states under strain of the perfect supercell, in the DFT code, 4 runs (156 atoms): 207 to 513 s each on 8 vCPUs (AMD EPYC).", "r²SCAN relaxations and searches for lower states under strain, in the DFT code (157 atoms): 1,085 s on 8 vCPUs (AMD EPYC).", "r²SCAN saddle search and search for lower states, in the DFT code (157 atoms): 1,174 s on 8 vCPUs (Intel Xeon).", "r²SCAN saddle searches and searches for lower states under strain, in the DFT code (157 atoms): 2,163 s on 8 vCPUs (AMD EPYC).", "HSE06 relaxation and search for lower states of the perfect supercell, in the DFT code (156 atoms): 30 s on one H200.", "HSE06 relaxation and search for lower states, in the DFT code (157 atoms): 25 s on one H200.", "HSE06 saddle search and search for lower states, in the DFT code (157 atoms): 31 s on one H100.", "PBEsol relaxation and search for lower states of the perfect supercell, in the DFT code (156 atoms): 77 s on 8 vCPUs (AMD EPYC).", "PBEsol relaxation and search for lower states, in the DFT code (157 atoms): 124 s on 8 vCPUs (Intel Xeon).", "PBEsol saddle search and search for lower states, in the DFT code (157 atoms): 100 s on 8 vCPUs (AMD EPYC)."]}